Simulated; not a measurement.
{"formula": "La3YAs4", "space_group": "Cmmm", "property": "Bader charges", "method": {"name": "r²SCAN+rVV10, with Bader's analysis of the density", "program": "our DFT code", "known_error": "In our tests on over 100 crystals, our DFT code's and VASP's mean charges of an element differed by 0.01 e in the median, and by about 0.3 e at most, in perchlorates, where our DFT code's match a calculation with all the electrons."}, "notes": ["A Bader charge is not an oxidation state: in a salt it's usually smaller, and in an alloy it also counts how the atoms share the space.", "Our own script averages the atoms' charges, and gives any maximum of the density on a bond between two like atoms of a non-metal or metalloid to those atoms.", "Electrons between the atoms, as in an electride, count as an atom's unless the density has a maximum there."], "caution": "The crystal's structure or ground state is in some doubt; see the notes after the results.", "values": {"mean_charges_e": {"La": 1.67, "Y": 1.84, "As": -1.71}, "mean_basin_volumes_Å3": {"La": 22.6, "Y": 16.6, "As": 35.3}}, "structure": {"cell": {"a": 8.608, "b": 12.168, "c": 4.306}, "sites": [["La", "2a", 0, 0, 0], ["La", "4f", 0.25, 0.25, 0.5], ["Y", "2b", 0.5, 0, 0], ["As", "4h", 0.2587, 0, 0.5], ["As", "4i", 0, 0.2545, 0]], "relaxed_in": "r²SCAN+rVV10", "starting_structure": "a calculated one from the Alexandria database"}, "ground_state": {"method": "r²SCAN+rVV10", "program": "our DFT code", "energy_above_hull_meV_per_atom": 18, "magnetic_order": "none"}, "notes_on_the_results": {"notes": ["The remaining notes are on the crystal's structure and ground state.", "The ground state's bands, in r²SCAN+rVV10, touch or overlap only slightly, and that functional can close a real gap."]}, "run_times": {"this_property": ["Our DFT code, r²SCAN+rVV10 single point with Bader charges (8 atoms, 384 k-points): 36 s on 4 vCPUs (AMD EPYC)."]}}